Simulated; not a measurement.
{"formula": "BaInSn4", "space_group": "F-43m", "property": "Mössbauer parameters", "of": {"nucleus": "119Sn"}, "method": {"name": "r²SCAN", "program": "dft", "known_error": "In our tests its isomer shifts missed 27 measured ones by 0.12 mm/s on average, and its splittings were typically a quarter off, and too large for tin(II)."}, "notes": ["The parameters are for atoms at rest. Velocities are for the γ ray of 23.87 keV. The splitting has the sign of eQVzz, for the excited level's tabulated quadrupole moment Q of −132 mb (Stone, IAEA, INDC(NDS)-0833, 2021).", "The isomer shift is against CaSnO₃ or SnO₂, from the density at the nucleus by a straight line that is fitted to the measured shifts of 27 sites. How well it ranks similar crystals hasn't been tested.", "Spin–orbit coupling is left out, which can move the gradients at and beside In and Sn. In our tests it moved some heavy elements' by next to nothing, and Bi's in Bi₂Se₃ by over half.", "The remaining notes are on the crystal's structure and ground state.", "r²SCAN puts grey tin, the reference for Sn, about 0.1 eV per atom too far below white tin, the metal (against the real difference in Mehl et al., arXiv:2010.07168). So a metal's formation energy can be about 0.1 eV too high for each Sn atom, as our fit to measured intermetallics also finds, with a wide scatter. That changes its energy above the hull only where elemental Sn is a competing phase."], "values": {"sites": {"Sn": {"isomer_shift_mm_per_s": 2.56, "quadrupole_splitting_mm_per_s": -0.48, "Vzz_1e21_V_per_m2": 5.85, "asymmetry": 0, "Vzz_axis": "along ⟨111⟩"}}}, "structure": {"cell": {"a": 9.011}, "sites": [["Ba", "4a", 0, 0, 0], ["In", "4c", 0.25, 0.25, 0.25], ["Sn", "16e", 0.6261, 0.6261, 0.6261]], "relaxed_in": "r²SCAN", "starting_structure": "a calculated one from the Alexandria database"}, "ground_state": {"method": "r²SCAN", "program": "dft", "energy_above_hull_meV_per_atom": 143, "magnetic_order": "none"}, "notes_on_the_results": {"notes": ["By Löwdin's projections, Sn's valence shell holds 1.55 s and 2.47 p electrons, of which the p orbital along the axis of Vzz holds 0.75 electrons, and the two across it 0.86 each on average. These counts move charge from anions to cations, so they compare only between sites with like neighbours, and to about 0.03 electron. In our tests an imbalance of under 0.2 electron followed the gradient poorly. In a few test crystals an s electron was worth about +3.6 mm/s of shift, and a p electron −0.4.", "The remaining notes are on the crystal's structure and ground state.", "Another structure of this formula, one from Alexandria in space group Immm, lies 97 meV per atom below the crystal."]}, "run_times": {"this_property": ["r²SCAN single point with electric field gradients, 2 runs (6 atoms): 10 s (1,024 k-points) and 12 s (13×13×13 k-mesh) on 4 vCPUs.", "r²SCAN single point (6 atoms, 8×8×8 k-mesh): 7 s on 4 vCPUs (AMD EPYC).", "Together these used 1.9 vCPU-minutes."]}}